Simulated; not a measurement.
{"property": "capture of carriers at a defect's level", "host": "β-Si₃N₄", "formula": "Si3N4", "space_group": "P6_3/m", "defect": "B on a site of Si next to an interstitial O", "symbol": "B_Si–O_i", "level": "(0/-1)", "method": "Every value is calculated by DFT, and not measured, in our plane-wave PAW DFT code. Each is under its method's name: the screened hybrid HSE06; DD-r²SCAN, which is r²SCAN with a share of 1/ε∞ = 0.248 of unscreened exact exchange; the middle-range hybrid HISS; or plain r²SCAN, whose gap is too narrow. The cell has 168 sites, on r²SCAN's lattice, with one mean-value k-point and smooth cutoffs centred on 510 eV (HSE06 and HISS) and 540 eV (DD-r²SCAN and r²SCAN). Each charge's start came from a search of many sites, shapes and spins in r²SCAN and HSE06, on an earlier build. HSE06 relaxed those starts. To find two states that a downhill path joins, one charge's structure is then given the other charge and relaxed. Each method relaxed both states at those spins, and followed each along the line through the minima, with closed shells kept unpolarised. Lower electronic states were searched for at both minima's structures, and not at the other points. The points take a looser SCF tolerance than the default, which moved a test's energy by under 0.2 meV. Where the carrier leaves its orbital on the defect, the difference of the two curves is extended as a straight line. Levels have Kumagai and Oba's correction (Phys. Rev. B 89, 195205), and count from that method's own band edges. The ions beyond the cell are added, as a second vibration that a point charge displaces, to the relaxation energies, Huang–Rhys factors, light, barriers and cross-sections. Cross-sections follow Alkauskas, Yan and Van de Walle (Phys. Rev. B 90, 075202), on each method's anharmonic curves. All take HSE06's electron–phonon coupling with the bands within 26 meV of the edge, uncorrected for the cell's charge, and a point charge's Sommerfeld factor at HSE06's harmonic mean mass. That analysis is by our own code. There is no spin–orbit coupling, dispersion term, vibrational entropy or narrowing of the gap by vibrations.", "lab_check": {"result": "This kind missed most of the marks that were set before it was compared with measurements. Only its levels passed. The figures are HSE06's, mostly for Si, Ge and GaN, and no gate oxide or silicon nitride was checked.", "levels": "Passed in HSE06 and DD-r²SCAN, and missed in the other two. 55 of 57 were found, and missed by 0.13 eV on average (10% of the gap), and by up to 0.67. DD-r²SCAN's missed by 0.13, HISS's by 0.18 and r²SCAN's by 0.28. Differences within a host missed by 0.14 eV, which is 90% of their mean size, though those over 0.2 eV had the right sign in 93% of pairs. The only three in oxides (Ga₂O₃ and ZnO) were all about 0.4 eV too shallow (34 to 71% of their depth). HSE06's gaps of GaN and AlN are 8% too narrow, and the other hybrids' 5 to 16% too wide. Oxides' gaps may be further off.", "relaxation_energies": "Missed. 20 were too large by 0.17 eV on average (53% of the measured mean), as an offset and not a factor, and the other hybrids' were larger still. In GaN about 0.07 eV of that comes from how the measured ones are defined. Changes within a host were good to 28%, and those over 0.1 eV had the right sign in 96% of pairs. Ten phonon energies were 37% too low, largely as they leave out the ions beyond the cell.", "light": "Missed. All 16 energies were too low, by 0.45 eV on average (17%; DD-r²SCAN's missed by 12% and HISS's by 11%) and by up to 1.3 in ZnO, though changes over 0.2 eV within a host all had the right sign. Ten widths in GaN were within 11% on average, but their order was unreliable.", "cross_sections": "Missed badly. 30 of 44 got a value. The 16 that release under three times their relaxation energy were off by a median factor of 10, and by up to 10⁵. The other 14 were off by a median factor of about 6,000, and by up to 10¹⁰ or more, nearly all too low, as were all 7 at attractive centres.", "barriers": "Missed. The cross-sections' own had a value for only 11, which missed by 0.02 eV on average, or as much as their size. Of the 16 classical barriers on the curves, 8 were under 0.1 eV, and the rest were 0.12 to 2.3 eV. So a high barrier or a small cross-section here doesn't show that the real capture is slow."}, "known_error": "A random sample, of 69 levels of 25 defects, was repeated in HSE06 in a cell about twice as large, at one k-point. In gaps over 2 eV the levels moved by 0.3% of the gap on average, the relaxation energies by 1.5% of their mean and the barriers by 5% of theirs. In narrower gaps those were 1.3%, 7% and 27%, the last mostly in a few cases. Cross-sections typically moved under twofold, but at worst by over 10⁵ (in Ge). By the later, fuller set of those repeats, about one in nine distances between the minima, and one in seven Huang–Rhys factors, moved by 10% or more. Searching 26 crossings in all coordinates changed their barriers by about 20% of their mean, and lowered 5 by over 0.1 eV. In a small cell, VASP's HSE06 repeated 172 sums of the two relaxation energies to 0.3% of their mean in the wider gaps, and to 0.5% in the narrower. In one more it ended in another electronic state, and was 55% higher. A barrier that rests on an extended curve is rough. Searching 61 defects again, with three times the random moves, found a lower state at 7 of their 183 stable charges (4%).", "definitions": "Q is the mass-weighted distance along the straight line from the higher charge's minimum (x = 0) to the lower's (x = 1). A charge's relaxation energy is its energy at the other's structure above its own minimum. Its phonon energy is from the cell's curvature along Q about that minimum, and its Huang–Rhys factor counts the phonons in its relaxation. A barrier on the curves is the least classical energy at which the two states meet, with the carrier at its band's edge. Tunnelling or a crossing off the line can make a real activation energy far lower, and a repulsive centre's field adds to it. Marcus's is (released − λ)²/4λ, for the mean relaxation energy λ, where the two are within twofold. A capture is inverted if it releases more than the final charge's relaxation energy. Light's energies are vertical ones, between the level and that band's edge. They're given where they lie in the gap and both charges keep the carrier on the defect, and don't show that it glows. A width is at half height, for a Gaussian. It takes one vibration along the line for all those in the cell, and so is narrower than they would give wherever soft and stiff ones both take part. A cross-section is for direct capture by many phonons alone, into one final structure, and is the coefficient over √(3kT/m), with the density-of-states mass. It leaves out capture through excited or hydrogen-like states, other vibrations, Auger capture and light, so a real one can be far larger. The carrier is taken to be in its band, though many oxides trap holes by themselves. A host's atom between the sites, with an empty site beside it, has sometimes just swung aside by about 1 Å, with its bonds whole. A small v is a vacancy.", "notes_with_values_in_HSE06_unless_they_name_another_method": ["Some of these results are doubtful; see the notes after them."], "band_gap_eV": {"HSE06": 5.77, "DD-r²SCAN": 6.95, "HISS": 6.62, "r²SCAN": 4.99}, "level_above_valence_band_eV": {"HSE06": 1.55, "DD-r²SCAN": 2.1, "HISS": 2.0, "r²SCAN": 0.99}, "distance_between_the_minima_u½Å": {"HSE06": 2.03, "DD-r²SCAN": 1.97, "HISS": 2.0, "r²SCAN": 1.86}, "longest_move_of_an_atom_Å": {"HSE06": 0.37, "DD-r²SCAN": 0.35, "HISS": 0.36, "r²SCAN": 0.33}, "part_of_each_relaxation_energy_from_ions_beyond_the_cell_eV": 0.21, "states": [{"charge": 0, "net_spin_μB": 1, "structure_in_HSE06": "One O lies 0.94 Å from a 3-fold site of N, with 1 N at 1.28 Å and 1 B at 1.50 Å. One B lies 0.51 Å from a 4-fold site of Si, with 1 O at 1.50 Å and 3 N at 1.52 to 1.58 Å. Those two atoms are 1.50 Å apart.", "relaxation_is_a_rough_one_from_an_extended_curve_in": "r²SCAN", "relaxation_energy_eV": {"HSE06": 1.11, "DD-r²SCAN": 1.2, "HISS": 1.29, "r²SCAN": 0.91}, "phonon_energy_meV": {"HSE06": 42, "DD-r²SCAN": 45, "HISS": 45, "r²SCAN": 43}, "Huang_Rhys_factor": {"HSE06": 23.0, "DD-r²SCAN": 24.0, "HISS": 26.0, "r²SCAN": 18.0}}, {"charge": -1, "net_spin_μB": 0, "structure_in_HSE06": "One O lies between the sites, with 1 N at 1.38 Å and 1 B at 1.44 Å. One B lies 0.45 Å from a 4-fold site of Si, with 1 O at 1.44 Å and 3 N at 1.57 to 1.60 Å. Those two atoms are 1.44 Å apart.", "relaxation_energy_eV": {"HSE06": 1.44, "DD-r²SCAN": 1.5, "HISS": 1.56, "r²SCAN": 1.27}, "phonon_energy_meV": {"HSE06": 55, "DD-r²SCAN": 58, "HISS": 59, "r²SCAN": 54}, "Huang_Rhys_factor": {"HSE06": 24.0, "DD-r²SCAN": 24.0, "HISS": 24.0, "r²SCAN": 21.0}}], "electron_capture": {"reaction": "B_Si–O_i(0) + e⁻ → B_Si–O_i(-1)", "centre": "neutral", "energy_released_eV": {"HSE06": 4.22, "DD-r²SCAN": 4.85, "HISS": 4.62, "r²SCAN": 4.0}, "barrier_on_the_curves_eV": {"HSE06": "over 2.5", "DD-r²SCAN": "over 2.5", "HISS": "over 2.5", "r²SCAN": 2.21}, "Marcus's_barrier_eV": {"HSE06": 1.7, "DD-r²SCAN": 2.26, "HISS": 1.8, "r²SCAN": 1.95}, "emitted_light_eV": {"HSE06": 2.78, "DD-r²SCAN": 3.35, "HISS": 3.06, "r²SCAN": 2.73}, "its_width_at_0_K_eV": {"HSE06": 0.66, "DD-r²SCAN": 0.69, "HISS": 0.7, "r²SCAN": 0.66}, "absorbed_light_that_frees_the_carrier_eV": {"HSE06": 5.34, "DD-r²SCAN": 6.05, "HISS": 5.91}, "direct_multiphonon_cross_section_at_300_K_cm²": {"HSE06": "under 1e-24", "DD-r²SCAN": "under 1e-24", "HISS": "under 1e-24", "r²SCAN": "under 1e-24"}, "in_HSE06": {"coupling_eV_per_u½Å": 0.018, "coupling_taken_at": "B_Si–O_i(-1)", "Sommerfeld_factor_at_300_K": 1.0}}, "hole_capture": {"reaction": "B_Si–O_i(-1) + h⁺ → B_Si–O_i(0)", "centre": "attractive", "energy_released_eV": {"HSE06": 1.55, "DD-r²SCAN": 2.1, "HISS": 2.0, "r²SCAN": 0.99}, "barrier_rests_on_an_extended_curve_in": "HSE06, DD-r²SCAN, HISS and r²SCAN", "barrier_on_the_curves_eV": {"HSE06": 0.07, "DD-r²SCAN": 0.26, "HISS": 0.15, "r²SCAN": 0.0}, "Marcus's_barrier_eV": {"HSE06": 0.01, "DD-r²SCAN": 0.1, "HISS": 0.06, "r²SCAN": 0.0}, "emitted_light_eV": {"HSE06": 0.43, "DD-r²SCAN": 0.9, "HISS": 0.72}, "its_width_at_0_K_eV": {"DD-r²SCAN": 0.58}, "absorbed_light_that_frees_the_carrier_eV": {"HSE06": 2.98, "DD-r²SCAN": 3.6, "HISS": 3.56, "r²SCAN": 2.26}, "doubts_on_the_cross_section": "A value over 4.2e-14 cm² passes what s-wave scattering allows at 300 K, so it only shows that the capture is very fast.", "direct_multiphonon_cross_section_at_300_K_cm²": {"HSE06": 1.5e-13, "DD-r²SCAN": 6.7e-15, "HISS": 3.6e-14, "r²SCAN": 4.5e-13}, "its_range_among_the_hybrids_in_decades": 1.4, "in_HSE06": {"coupling_eV_per_u½Å": 0.053, "coupling_taken_at": "B_Si–O_i(0)", "Sommerfeld_factor_at_300_K": 21.0, "coefficient_at_300_K_cm³_per_s": 1.8e-06, "cross_section_cm²": {"150 K": 2.8e-13, "450 K": 1.2e-13}, "its_activation_energy_near_300_K_eV": -0.02}}, "agreement_between_methods": {"the_level_lies": {"in the gap's lower half": "HSE06, DD-r²SCAN, HISS and r²SCAN"}, "the_lower_barrier_on_the_curves_is": {"the hole's": "HSE06, DD-r²SCAN, HISS and r²SCAN"}, "the_electron's_capture_is": {"inverted": "HSE06, DD-r²SCAN, HISS and r²SCAN"}, "the_hole's_capture_is": {"inverted": "HSE06, DD-r²SCAN, HISS and r²SCAN"}, "range_of_λ_among_the_hybrids_as_percent_of_its_mean": 11}, "atoms_in_HSE06": {"orbital_that_takes_the_carrier": "By Löwdin's projections at x = 0.5 and one k-point, which can make like atoms differ, it has 44% on N1 (mostly p), 27% on O1 (mostly p), 5% on N6 (mostly p) and 5% on N3 (mostly p), and 2% on the half of the atoms that is furthest from the defect.", "bonds_and_near_distances_that_change_most_Å_from_0_to_-1": ["N1–O1 1.283 → 1.380", "Si1–N1 1.794 → 1.710", "Si2–N1 1.780 → 1.699", "O1–B1 1.500 → 1.438", "N2–B1 1.519 → 1.565", "Si3–N7 1.753 → 1.782"], "columns": "atom | place at x = 0, in Å from the defect's middle | move to x = 1, in Å | moments at x = 0 and 1, in μB | Bader charges likewise", "nearest_atoms": ["O1 | 0.70 -0.24 0.13 | -0.13 -0.11 0.33 | 0.33 0.00 | -0.82 -1.03", "B1 | -0.70 0.24 -0.13 | 0.08 0.01 0.04 | 0.01 0.00 | 2.31 2.30", "N1 | 1.45 -1.21 -0.25 | -0.06 0.00 0.00 | 0.41 0.00 | -0.96 -1.43", "N2 | -1.68 -0.93 -0.17 | -0.02 0.03 -0.01 | 0.00 0.00 | -2.35 -2.34", "N3 | -0.50 0.97 -1.51 | 0.10 -0.01 0.01 | 0.04 0.00 | -2.29 -2.33", "N4 | -0.68 1.03 1.24 | -0.07 0.06 0.02 | 0.02 0.00 | -2.29 -2.28", "Si1 | 3.00 -0.30 -0.20 | -0.13 -0.04 0.00 | 0.02 0.00 | 3.19 3.19", "N5 | 1.12 -0.97 2.66 | 0.03 -0.02 0.12 | 0.00 0.00 | -2.37 -2.37", "Si2 | 0.96 -2.92 -0.20 | 0.02 0.07 0.01 | 0.04 0.00 | 3.18 3.19", "Si3 | -0.33 0.06 2.65 | 0.04 -0.01 -0.04 | 0.00 0.00 | 3.17 3.16", "N6 | 1.14 -0.99 -2.97 | 0.00 -0.01 -0.08 | 0.03 0.00 | -2.36 -2.39", "N7 | -0.30 0.99 4.14 | 0.01 0.00 -0.01 | 0.00 0.00 | -2.39 -2.38"]}, "curves_in_HSE06": {"columns": "x | Q in u½Å | the cell's energy in eV above its own minimum, of B_Si–O_i(0) | of B_Si–O_i(-1). Brackets mark a point that the curve leaves out, as one charge's electrons are changing their state there or before it, and a dash one that wasn't obtained.", "points": ["-1.78 | -3.62 | 2.628 | 5.764", "-1.32 | -2.69 | 1.417 | 4.363", "-0.85 | -1.72 | 0.586 | 3.170", "-0.39 | -0.79 | 0.128 | 2.096", "0.00 | 0.00 | 0.000 | 1.230", "0.25 | 0.51 | 0.057 | 0.740", "0.50 | 1.02 | 0.233 | 0.348", "0.75 | 1.52 | 0.524 | 0.091", "1.00 | 2.03 | 0.909 | 0.000", "1.31 | 2.67 | (1.411) | 0.153", "1.62 | 3.28 | – | 0.608", "1.93 | 3.92 | – | 1.404", "2.25 | 4.58 | – | 2.604"]}, "repeats": {"HSE06_in_84_sites_at_one_k_point": {"level_above_valence_band_eV": 1.58, "distance_u½Å": 2.07, "relaxation_energies_eV": [1.13, 1.46], "barriers_eV": {"electron": "not found, as too few points count", "hole": 0.08}, "sum_of_that_cell's_own_two_relaxation_energies_at_those_structures_eV": {"HSE06 in our DFT code": 2.07, "HSE06 in VASP 6.6.1, at 600 eV": 2.062, "the RPA on HSE06's orbitals, in our DFT code, for which one k-point is rough, above all in a narrow gap": 2.124}}, "HSE06_in_336_sites_at_one_k_point": {"level_above_valence_band_eV": 1.55, "distance_u½Å": 2.04, "relaxation_energies_eV": [1.12, 1.43], "barriers_eV": {"electron": "over 2.5", "hole": 0.07}, "cross_sections_at_300_K_cm²": {"electron": "under 1e-24", "hole": 1.4e-13}}}, "host_crystal": {"primitive_cell_Å": ["0.0000 0.0000 -2.9061", "3.8027 -6.5865 0.0000", "-7.6055 0.0000 0.0000"], "supercell_matrix": [[0, 2, 1], [0, 1, -1], [-4, -1, 0]], "nearest_image_Å": 13.2, "means_over_directions_in_r²SCAN": {"optical_permittivity": 4.02, "static_permittivity": 7.75, "mean_longitudinal_optical_phonon_meV": 130}, "masses_of_one_band_and_valley_in_HSE06": {"electron": {"density_of_states": 0.71, "harmonic_mean": 0.47}, "hole": {"density_of_states": 1.0, "harmonic_mean": 0.96}}}, "notes_on_the_results": {"notes_with_values_in_HSE06_unless_they_name_another_method": ["The search for starts, in HSE06 or r²SCAN, met a state well under its own lowest B_Si–O_i(0), at this charge or another, in which the host had rearranged further or another defect had formed. That state wasn't taken as a start.", "This B_Si–O_i(-1) lies 0.27 eV above the lowest that was found at that charge, and so is metastable. The level between the two charges' lowest states is at 1.27 eV from the valence band's edge."]}, "run_times": ["HSE06 relaxation and search for lower electronic states in our DFT code, 4 runs (169 atoms): 17 to 26 s each on one H100.", "HSE06 in our DFT code: both charges' relaxations, the points of both curves, and the searches for lower electronic states, 3 runs (85 to 337 atoms): 88 to 347 s each on one H100.", "HSE06 relaxation of the perfect supercell, and band edges in the primitive cell, in our DFT code, 3 runs (84 to 336 atoms): 9 to 15 s each on one H200.", "HSE06 electron–phonon couplings with the band edges in our DFT code, 2 runs (169 to 337 atoms): 112 to 350 s each on one H100.", "DD-r²SCAN in our DFT code: both charges' relaxations, the points of both curves, and the searches for lower electronic states (169 atoms): 200 s on one H100.", "DD-r²SCAN relaxation of the perfect supercell, and band edges in the primitive cell, in our DFT code (168 atoms): 16 s on one H200.", "HISS in our DFT code: both charges' relaxations, the points of both curves, and the searches for lower electronic states (169 atoms): 242 s on one H100.", "HISS relaxation of the perfect supercell, and band edges in the primitive cell, in our DFT code (168 atoms): 27 s on one H200.", "r²SCAN in our DFT code: both charges' relaxations, the points of both curves, and the searches for lower electronic states (169 atoms): 642 s on 32 vCPUs (AMD EPYC 9755).", "r²SCAN relaxation of the perfect supercell, and band edges in the primitive cell, in our DFT code (168 atoms): 9 s on 32 vCPUs (AMD EPYC).", "HSE06 search for the two states' crossing in all coordinates, in our DFT code (169 atoms): 185 s on one H100.", "two points in the RPA on HSE06's orbitals in our DFT code, in the small cell, 2 runs (85 atoms): 110 to 221 s each on one H100."]}